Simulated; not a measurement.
{"material": "Ru(0001) on In₂O₃(110) (bixbyite structure)", "family": "metal films on oxides and halides", "design": {"metal": "Ru(0001)", "substrate": "In2O3(110)"}, "interface": "Ru(0001) on In₂O₃(110) (bixbyite structure)", "metal_structure": "hcp", "model": "A clean film on a clean face, at 0 K. It is strained to a common cell with at least six of its atoms to a layer, and never to a smaller one or a multiple of that, even where the two lattices match, so it usually meets the face at many different sites. The work of adhesion is the work to part them, or twice the metal's surface energy if that is less. The contact angle follows from it by the Young–Dupré equation.", "method": "r²SCAN+rVV10 with PAW at 450 eV, in the DFT code. The learned potential PET-MAD searched for the face's reconstruction and the film's placing, and DFT relaxed the lowest that it found, with the ceramic's lower half held and the film's outer layers rigid. There is no dipole correction. Each material's crystal and surface energy, and an insulator's band edges, were calculated once beforehand, and aren't among this design's timed runs.", "check_against_measurements": {"summary": "The work of adhesion was compared with published wetting, mostly read at second hand (Harding 1970, Ogino 1973, Li 1992, Gladkikh 2015, and others). Nearly all is of liquid drops, whose works were divided by 0.78, the median ratio of the liquids' measured tensions to the calculated surface energies. On 46 pairs, changes were 0.73 J/m² off, against 0.84 for predicting none, but changes of substrate alone were no better than predicting none, and Fe, Co and Ni on silica came out about 1 J/m² too low. So the least change is supported only for a change of metal. A single contact angle, fitted to all pairs, does better, at 0.60. Pairs that reacted in the laboratory were left out, though some are allowed here, such as Ti on MgO. The angle was not scored, and the height and the barrier are unchecked. Three pairs that were found later, on Y₂O₃ and BaTiO₃, were missed by 0.4 to 0.6 J/m², and leave those figures nearly as they are. Only 16 of the listed crystals were compared, so the rest are unchecked, as are films of Sb, Bi and compounds.", "properties": {"work of adhesion": {"bar": "missed, with an error in a change of 0.73 J/m² where at most 0.45 was allowed, and 73% of signs right where 80% were needed", "least_change_taken_as_resolved": "0.8 J/m²"}}, "failed": {"a work of adhesion's change between two substrates": "an error in a change of 0.68 J/m², against a bar of 0.45 and 0.60 for predicting no change"}}, "warnings": ["A barrier below about 1 eV may be no barrier at all, since r²SCAN's Fermi level stops near its own conduction edge, which lies up to 0.8 eV below HSE06's."], "caution": "Some of these results are doubtful; see the notes after them.", "work_of_adhesion_J_per_m2": 2.09, "work_to_part_J_per_m2": 2.09, "work_to_part_before_sides_relax_J_per_m2": 3.23, "work_to_part_by_PET_MAD_J_per_m2": 1.45, "given_back_as_sides_relax_J_per_m2": {"film": 0.14, "ceramic": 0.99}, "contact_angle_degrees": 111, "metal_surface_energy_J_per_m2": 3.24, "ceramic_surface_energy_mean_of_both_faces_J_per_m2": 1.53, "first_layer_above_highest_ceramic_atom_angstrom": 1.53, "first_layer_to_nearest_ceramic_atom": {"Ru–O": {"least_angstrom": 2.1, "mean_angstrom": 2.46, "film_atoms": 22, "film_atoms_near_the_least": 18, "near_means_within_angstrom": 0.35}, "Ru–In": {"least_angstrom": 2.51, "mean_angstrom": 2.93, "film_atoms": 22, "film_atoms_near_the_least": 11, "near_means_within_angstrom": 0.35}}, "in_the_top_angstrom_of_a_cell_of_the_bare_face": "6 O and 4 In", "area_angstrom2": 145.1, "film_principal_strains": [0.0571, -0.0087], "angle_as_laid_between_film_shortest_in_plane_bond_and_face_shortest_repeat_degrees": 8.0, "k_mesh": [3, 2, 1], "electron_barrier_with_HSE06_edges_eV": -0.22, "ceramic_HSE06_gap_on_its_mesh_eV": 2.65, "barrier_range_over_the_middle_atoms_eV": 0.65, "barrier_definition": "The bulk's HSE06 conduction edge, lined up on the electrostatic potential at the slab's middle atoms, less the slab's r²SCAN+rVV10 Fermi level. The range is the span of those atoms' line-ups. That span is between single sites of a thin, relaxed slab, and isn't the mean's error. In 173 test designs the innermost atoms alone moved the mean by at most about 0.25 eV.", "bulk_HSE06_and_r2SCAN_edges_seconds_on_16_CPUs": 905, "structure_relaxed_by_PET_MAD": {"cell_angstrom": [[5.848, 8.27, 0.0], [-11.695, 8.27, 0.0], [0.0, 0.0, 32.423]], "elements": ["O", "O", "O", "O", "In", "In", "O", "O", "In", "In", "In", "In", "O", "O", "In", "In", "O", "O", "O", "O", "In", "In", "O", "O", "O", "O", "O", "O", "In", "In", "In", "In", "O", "O", "O", "O", "O", "O", "In", "In", "O", "O", "O", "O", "In", "In", "O", "O", "In", "In", "In", "In", "O", "O", "In", "In", "O", "O", "O", "O", "In", "In", "O", "O", "O", "O", "O", "O", "In", "In", "In", "In", "O", "O", "O", "O", "O", "O", "In", "In", "O", "O", "O", "O", "In", "In", "O", "O", "In", "In", "In", "In", "O", "O", "In", "In", "O", "O", "O", "O", "In", "In", "O", "O", "O", "O", "O", "O", "In", "In", "In", "In", "O", "O", "O", "O", "O", "O", "In", "In", "O", "O", "O", "O", "In", "In", "O", "O", "In", "In", "In", "In", "O", "O", "In", "In", "O", "O", "O", "O", "In", "In", "O", "O", "O", "O", "O", "O", "In", "In", "In", "In", "O", "O", "O", "O", "O", "O", "In", "In", "Ru", "Ru", "Ru", "Ru", "Ru", "Ru", "Ru", "Ru", "Ru", "Ru", "Ru", "Ru", "Ru", "Ru", "Ru", "Ru", "Ru", "Ru", "Ru", "Ru", "Ru", "Ru", "Ru", "Ru", "Ru", "Ru", "Ru", "Ru", "Ru", "Ru", "Ru", "Ru", "Ru", "Ru", "Ru", "Ru", "Ru", "Ru", "Ru", "Ru", "Ru", "Ru", "Ru", "Ru", "Ru", "Ru", "Ru", "Ru", "Ru", "Ru", "Ru", "Ru", "Ru", "Ru", "Ru", "Ru", "Ru", "Ru", "Ru", "Ru", "Ru", "Ru", "Ru", "Ru", "Ru", "Ru", "Ru", "Ru", "Ru", "Ru", "Ru", "Ru", "Ru", "Ru", "Ru", "Ru", "Ru", "Ru", "Ru", "Ru", "Ru", "Ru", "Ru", "Ru", "Ru", "Ru", "Ru", "Ru"], "positions_angstrom": [[-5.221, 8.37, 5.5], [3.55, 8.37, 5.5], [-7.953, 10.324, 5.558], [0.818, 10.324, 5.558], [-10.026, 10.097, 5.794], [-1.255, 10.097, 5.794], [-5.594, 14.026, 5.714], [-2.67, 5.756, 5.714], [-7.319, 8.248, 5.914], [1.453, 8.248, 5.914], [-1.456, 4.133, 5.922], [-4.379, 12.403, 5.922], [-0.337, 2.392, 5.707], [-3.261, 10.662, 5.707], [4.131, 6.4, 6.093], [-4.64, 6.4, 6.093], [2.006, 6.178, 6.046], [-6.766, 6.178, 6.046], [-0.716, 8.102, 6.023], [-9.488, 8.102, 6.023], [-4.563, 9.436, 7.237], [-1.639, 1.166, 7.237], [-0.419, 5.175, 7.426], [-3.342, 13.445, 7.426], [1.941, 2.932, 7.524], [-0.983, 11.202, 7.524], [-5.404, 11.446, 7.482], [-2.48, 3.176, 7.482], [-7.52, 11.087, 7.577], [1.252, 11.087, 7.577], [-1.666, 6.943, 7.495], [-4.59, 15.213, 7.495], [-7.813, 13.185, 7.729], [-4.889, 4.915, 7.729], [-6.687, 9.05, 7.808], [2.084, 9.05, 7.808], [5.048, 7.526, 7.733], [-3.724, 7.526, 7.733], [1.675, 5.075, 7.827], [-7.096, 5.075, 7.827], [-9.633, 8.266, 9.02], [-0.861, 8.266, 9.02], [-3.616, 10.112, 9.082], [-0.692, 1.842, 9.082], [-1.258, 3.982, 9.168], [-4.182, 12.252, 9.168], [2.256, 6.555, 9.336], [-6.516, 6.555, 9.336], [1.457, 2.078, 9.428], [-1.467, 10.348, 9.428], [-7.294, 14.472, 9.388], [-4.37, 6.202, 9.388], [-5.154, 14.119, 9.417], [-2.23, 5.849, 9.417], [-7.517, 8.417, 9.639], [1.255, 8.417, 9.639], [-8.092, 10.565, 9.661], [0.68, 10.565, 9.661], [0.834, 4.162, 9.713], [-2.09, 12.432, 9.713], [-1.653, 7.364, 10.9], [-4.577, 15.634, 10.9], [-7.909, 13.163, 11.02], [-4.986, 4.893, 11.02], [-4.985, 11.644, 11.035], [-2.061, 3.374, 11.035], [4.91, 7.481, 11.066], [-3.862, 7.481, 11.066], [-4.188, 9.584, 11.177], [-1.264, 1.314, 11.177], [1.66, 5.449, 11.177], [-7.112, 5.449, 11.177], [-6.275, 9.175, 11.279], [2.497, 9.175, 11.279], [-10.742, 9.514, 11.336], [-1.97, 9.514, 11.336], [0.427, 7.261, 11.34], [-8.344, 7.261, 11.34], [-7.112, 11.231, 11.419], [-4.188, 2.961, 11.419], [0.716, 4.238, 12.68], [-2.237, 12.505, 12.669], [-1.955, 6.222, 12.699], [-4.882, 14.493, 12.708], [-7.106, 14.333, 12.701], [-4.192, 6.065, 12.697], [-8.33, 10.195, 12.968], [0.427, 10.176, 12.942], [-1.449, 4.127, 12.969], [-4.391, 12.391, 12.983], [-7.302, 8.276, 12.961], [1.475, 8.268, 12.953], [2.507, 6.361, 13.059], [-6.283, 6.362, 13.046], [1.28, 2.194, 13.224], [-1.661, 10.46, 13.223], [-3.873, 10.294, 13.255], [-0.927, 2.031, 13.249], [-6.538, 12.304, 13.379], [-3.606, 4.029, 13.321], [1.277, 5.306, 14.516], [-1.676, 13.555, 14.492], [-6.285, 9.304, 14.656], [2.524, 9.292, 14.61], [4.918, 7.018, 14.603], [-3.878, 7.033, 14.581], [0.459, 7.357, 14.696], [-8.333, 7.359, 14.687], [-1.642, 6.955, 14.692], [-4.564, 15.23, 14.713], [-7.514, 11.112, 14.828], [1.247, 11.103, 14.749], [-10.736, 9.081, 14.954], [-1.968, 9.056, 14.927], [-0.834, 4.873, 14.946], [-3.799, 13.129, 14.976], [2.076, 3.393, 15.007], [-0.883, 11.636, 14.99], [-4.184, 9.157, 15.0], [-1.238, 0.895, 14.991], [-6.769, 12.373, 16.52], [-3.763, 4.103, 16.295], [2.328, 6.004, 16.312], [-6.485, 5.969, 16.225], [1.71, 8.177, 16.288], [-7.088, 8.113, 16.313], [-0.751, 2.409, 16.564], [-3.659, 10.62, 16.592], [4.447, 6.193, 16.525], [-4.356, 6.186, 16.516], [-10.276, 10.421, 16.65], [-1.483, 10.313, 16.633], [-8.136, 9.934, 16.675], [0.68, 10.004, 16.592], [-4.556, 12.52, 16.897], [-1.662, 4.294, 16.837], [-2.242, 6.424, 16.732], [-5.132, 14.683, 16.795], [3.827, 8.219, 16.884], [-4.99, 8.216, 16.88], [-7.548, 11.197, 18.28], [-4.614, 3.184, 18.08], [-10.828, 9.129, 18.291], [-2.092, 8.99, 18.285], [0.977, 7.709, 18.237], [-7.708, 7.51, 18.302], [1.998, 3.501, 18.282], [-0.91, 11.522, 18.318], [1.677, 5.58, 18.263], [-7.028, 5.409, 18.195], [-4.214, 9.446, 18.364], [-1.297, 1.281, 18.33], [-0.387, 5.174, 18.349], [-3.256, 13.344, 18.444], [3.928, 5.79, 19.157], [-4.867, 5.38, 18.521], [-5.322, 11.461, 18.727], [-2.472, 3.228, 18.694], [-1.1, 7.183, 18.298], [-9.881, 7.205, 18.361], [-2.794, 17.965, 20.619], [-3.971, 15.466, 20.888], [-5.002, 12.548, 20.568], [-0.181, 18.405, 20.602], [-4.38, 20.147, 20.508], [-5.406, 17.655, 20.538], [-6.499, 14.94, 20.552], [-1.788, 20.771, 20.679], [-7.179, 19.881, 20.607], [-8.157, 17.219, 20.699], [-9.14, 14.702, 20.656], [-8.694, 22.206, 20.667], [-9.677, 19.43, 20.625], [-10.753, 16.836, 20.496], [-6.051, 22.298, 20.536], [-10.302, 24.416, 20.641], [-11.25, 21.827, 20.571], [-12.443, 19.244, 20.486], [-7.696, 24.896, 20.57], [-13.004, 23.996, 20.516], [-14.164, 21.426, 20.597], [-15.012, 18.799, 20.717], [-3.0, 19.585, 22.634], [-4.054, 17.115, 22.725], [-5.162, 14.232, 22.694], [-0.344, 19.988, 22.665], [-4.588, 21.83, 22.606], [-5.645, 19.257, 22.602], [-6.654, 16.58, 22.644], [-7.77, 14.056, 22.734], [-7.244, 21.49, 22.656], [-8.284, 18.838, 22.703], [-9.424, 16.246, 22.697], [-8.824, 23.78, 22.66], [-9.919, 21.085, 22.663], [-10.986, 18.477, 22.574], [-6.182, 24.104, 22.556], [-10.441, 25.99, 22.677], [-11.518, 23.357, 22.632], [-12.572, 20.758, 22.584], [-13.572, 18.128, 22.666], [-1.383, 17.309, 22.626], [-2.414, 14.7, 22.686], [-15.232, 20.378, 22.696], [-2.83, 17.994, 24.795], [-3.894, 15.363, 24.795], [-4.957, 12.732, 24.795], [-0.172, 18.37, 24.795], [-4.425, 20.25, 24.795], [-5.488, 17.618, 24.795], [-6.552, 14.987, 24.795], [-1.767, 20.626, 24.795], [-7.083, 19.874, 24.795], [-8.146, 17.243, 24.795], [-9.21, 14.611, 24.795], [-8.678, 22.129, 24.795], [-9.741, 19.498, 24.795], [-10.805, 16.867, 24.795], [-6.02, 22.505, 24.795], [-10.273, 24.385, 24.795], [-11.336, 21.753, 24.795], [-12.399, 19.122, 24.795], [-7.615, 24.761, 24.795], [-12.931, 24.009, 24.795], [-13.994, 21.378, 24.795], [-15.058, 18.746, 24.795], [-3.008, 19.623, 26.923], [-4.071, 16.992, 26.923], [-5.134, 14.361, 26.923], [-0.35, 19.999, 26.923], [-4.602, 21.879, 26.923], [-5.666, 19.247, 26.923], [-6.729, 16.616, 26.923], [-7.792, 13.985, 26.923], [-7.261, 21.503, 26.923], [-8.324, 18.872, 26.923], [-9.387, 16.24, 26.923], [-8.855, 23.758, 26.923], [-9.919, 21.127, 26.923], [-10.982, 18.496, 26.923], [-6.197, 24.134, 26.923], [-10.45, 26.014, 26.923], [-11.514, 23.382, 26.923], [-12.577, 20.751, 26.923], [-13.64, 18.12, 26.923], [-1.413, 17.368, 26.923], [-2.476, 14.736, 26.923], [-15.235, 20.375, 26.923]]}, "structure_relaxed_by_DFT": {"cell_angstrom": [[5.848, 8.27, 0.0], [-11.695, 8.27, 0.0], [0.0, 0.0, 32.423]], "elements": ["O", "O", "O", "O", "In", "In", "O", "O", "In", "In", "In", "In", "O", "O", "In", "In", "O", "O", "O", "O", "In", "In", "O", "O", "O", "O", "O", "O", "In", "In", "In", "In", "O", "O", "O", "O", "O", "O", "In", "In", "O", "O", "O", "O", "In", "In", "O", "O", "In", "In", "In", "In", "O", "O", "In", "In", "O", "O", "O", "O", "In", "In", "O", "O", "O", "O", "O", "O", "In", "In", "In", "In", "O", "O", "O", "O", "O", "O", "In", "In", "O", "O", "O", "O", "In", "In", "O", "O", "In", "In", "In", "In", "O", "O", "In", "In", "O", "O", "O", "O", "In", "In", "O", "O", "O", "O", "O", "O", "In", "In", "In", "In", "O", "O", "O", "O", "O", "O", "In", "In", "O", "O", "O", "O", "In", "In", "O", "O", "In", "In", "In", "In", "O", "O", "In", "In", "O", "O", "O", "O", "In", "In", "O", "O", "O", "O", "O", "O", "In", "In", "In", "In", "O", "O", "O", "O", "O", "O", "In", "In", "Ru", "Ru", "Ru", "Ru", "Ru", "Ru", "Ru", "Ru", "Ru", "Ru", "Ru", "Ru", "Ru", "Ru", "Ru", "Ru", "Ru", "Ru", "Ru", "Ru", "Ru", "Ru", "Ru", "Ru", "Ru", "Ru", "Ru", "Ru", "Ru", "Ru", "Ru", "Ru", "Ru", "Ru", "Ru", "Ru", "Ru", "Ru", "Ru", "Ru", "Ru", "Ru", "Ru", "Ru", "Ru", "Ru", "Ru", "Ru", "Ru", "Ru", "Ru", "Ru", "Ru", "Ru", "Ru", "Ru", "Ru", "Ru", "Ru", "Ru", "Ru", "Ru", "Ru", "Ru", "Ru", "Ru", "Ru", "Ru", "Ru", "Ru", "Ru", "Ru", "Ru", "Ru", "Ru", "Ru", "Ru", "Ru", "Ru", "Ru", "Ru", "Ru", "Ru", "Ru", "Ru", "Ru", "Ru", "Ru"], "positions_angstrom": [[-5.221, 8.37, 5.5], [3.55, 8.37, 5.5], [-7.953, 10.324, 5.558], [0.818, 10.324, 5.558], [-10.026, 10.097, 5.794], [-1.255, 10.097, 5.794], [-5.594, 14.026, 5.714], [-2.67, 5.756, 5.714], [-7.319, 8.248, 5.914], [1.453, 8.248, 5.914], [-1.456, 4.133, 5.922], [-4.379, 12.403, 5.922], [-0.337, 2.392, 5.707], [-3.261, 10.662, 5.707], [4.131, 6.4, 6.093], [-4.64, 6.4, 6.093], [2.006, 6.178, 6.046], [-6.766, 6.178, 6.046], [-0.716, 8.102, 6.023], [-9.488, 8.102, 6.023], [-4.563, 9.436, 7.237], [-1.639, 1.166, 7.237], [-0.419, 5.175, 7.426], [-3.342, 13.445, 7.426], [1.941, 2.932, 7.524], [-0.983, 11.202, 7.524], [-5.404, 11.446, 7.482], [-2.48, 3.176, 7.482], [-7.52, 11.087, 7.577], [1.252, 11.087, 7.577], [-1.666, 6.943, 7.495], [-4.59, 15.213, 7.495], [-7.813, 13.185, 7.729], [-4.889, 4.915, 7.729], [-6.687, 9.05, 7.808], [2.084, 9.05, 7.808], [5.048, 7.526, 7.733], [-3.724, 7.526, 7.733], [1.675, 5.075, 7.827], [-7.096, 5.075, 7.827], [-9.633, 8.266, 9.02], [-0.861, 8.266, 9.02], [-3.616, 10.112, 9.082], [-0.692, 1.842, 9.082], [-1.258, 3.982, 9.168], [-4.182, 12.252, 9.168], [2.256, 6.555, 9.336], [-6.516, 6.555, 9.336], [1.457, 2.078, 9.428], [-1.467, 10.348, 9.428], [-7.294, 14.472, 9.388], [-4.37, 6.202, 9.388], [-5.154, 14.119, 9.417], [-2.23, 5.849, 9.417], [-7.517, 8.417, 9.639], [1.255, 8.417, 9.639], [-8.092, 10.565, 9.661], [0.68, 10.565, 9.661], [0.834, 4.162, 9.713], [-2.09, 12.432, 9.713], [-1.653, 7.364, 10.9], [-4.577, 15.634, 10.9], [-7.909, 13.163, 11.02], [-4.986, 4.893, 11.02], [-4.985, 11.644, 11.035], [-2.061, 3.374, 11.035], [4.91, 7.481, 11.066], [-3.862, 7.481, 11.066], [-4.188, 9.584, 11.177], [-1.264, 1.314, 11.177], [1.66, 5.449, 11.177], [-7.112, 5.449, 11.177], [-6.275, 9.175, 11.279], [2.497, 9.175, 11.279], [-10.742, 9.514, 11.336], [-1.97, 9.514, 11.336], [0.427, 7.261, 11.34], [-8.344, 7.261, 11.34], [-7.112, 11.231, 11.419], [-4.188, 2.961, 11.419], [0.72, 4.233, 12.662], [-2.239, 12.498, 12.638], [-1.945, 6.21, 12.67], [-4.88, 14.482, 12.687], [-7.104, 14.328, 12.718], [-4.186, 6.055, 12.695], [-8.334, 10.201, 12.946], [0.434, 10.181, 12.919], [-1.442, 4.118, 12.977], [-4.392, 12.383, 12.994], [-7.311, 8.28, 12.96], [1.475, 8.27, 12.96], [2.507, 6.362, 13.028], [-6.28, 6.363, 13.014], [1.282, 2.194, 13.232], [-1.651, 10.463, 13.22], [-3.869, 10.289, 13.229], [-0.93, 2.02, 13.236], [-6.54, 12.293, 13.38], [-3.603, 4.021, 13.319], [1.292, 5.314, 14.509], [-1.68, 13.553, 14.462], [-6.275, 9.299, 14.606], [2.529, 9.283, 14.585], [4.924, 6.962, 14.617], [-3.851, 7.002, 14.546], [0.467, 7.354, 14.684], [-8.352, 7.35, 14.65], [-1.628, 6.955, 14.676], [-4.577, 15.214, 14.716], [-7.498, 11.103, 14.839], [1.265, 11.093, 14.754], [-10.752, 9.083, 14.936], [-1.961, 9.051, 14.879], [-0.821, 4.878, 14.921], [-3.781, 13.104, 14.959], [2.085, 3.401, 14.976], [-0.871, 11.636, 14.947], [-4.175, 9.133, 14.96], [-1.238, 0.859, 14.979], [-6.658, 12.284, 16.604], [-3.718, 4.045, 16.332], [2.366, 5.997, 16.268], [-6.463, 5.968, 16.143], [1.733, 8.169, 16.288], [-7.075, 8.11, 16.265], [-0.813, 2.427, 16.568], [-3.662, 10.575, 16.556], [4.482, 6.146, 16.624], [-4.343, 6.143, 16.49], [-10.295, 10.462, 16.631], [-1.474, 10.321, 16.599], [-8.156, 9.92, 16.597], [0.676, 9.99, 16.542], [-4.478, 12.491, 16.924], [-1.632, 4.337, 16.833], [-2.238, 6.443, 16.708], [-5.102, 14.657, 16.765], [3.858, 8.196, 16.817], [-4.97, 8.176, 16.767], [-7.548, 11.103, 18.267], [-4.636, 3.124, 18.097], [-10.829, 9.16, 18.217], [-2.006, 9.009, 18.232], [0.979, 7.722, 18.219], [-7.656, 7.537, 18.235], [2.051, 3.508, 18.236], [-0.918, 11.556, 18.259], [1.75, 5.593, 18.237], [-7.007, 5.433, 18.118], [-4.137, 9.28, 18.296], [-1.27, 1.209, 18.293], [-0.288, 5.186, 18.253], [-3.192, 13.397, 18.368], [4.018, 5.878, 18.951], [-4.926, 5.417, 18.469], [-4.825, 11.391, 18.979], [-2.544, 4.036, 19.032], [-1.102, 7.157, 18.307], [-9.845, 7.25, 18.294], [-2.77, 18.025, 20.6], [-3.86, 15.514, 20.8], [-4.932, 12.723, 20.601], [-0.104, 18.526, 20.51], [-4.333, 20.22, 20.501], [-5.352, 17.688, 20.536], [-6.476, 15.011, 20.54], [-1.706, 20.859, 20.564], [-7.072, 19.966, 20.582], [-8.113, 17.328, 20.631], [-9.031, 14.785, 20.591], [-8.604, 22.069, 20.554], [-9.595, 19.627, 20.565], [-10.73, 16.836, 20.436], [-5.946, 22.445, 20.538], [-10.235, 24.476, 20.591], [-11.216, 21.945, 20.546], [-12.411, 19.279, 20.462], [-7.639, 25.015, 20.52], [-12.938, 24.102, 20.485], [-14.057, 21.516, 20.568], [-15.042, 18.934, 20.618], [-2.92, 19.696, 22.567], [-3.991, 17.12, 22.668], [-5.077, 14.408, 22.646], [-0.294, 20.071, 22.603], [-4.511, 21.934, 22.566], [-5.582, 19.312, 22.578], [-6.632, 16.678, 22.581], [-7.716, 14.078, 22.666], [-7.174, 21.57, 22.606], [-8.237, 18.929, 22.63], [-9.353, 16.325, 22.599], [-8.769, 23.816, 22.562], [-9.854, 21.213, 22.616], [-10.931, 18.534, 22.512], [-6.131, 24.201, 22.516], [-10.379, 26.064, 22.598], [-11.449, 23.473, 22.591], [-12.496, 20.814, 22.536], [-13.55, 18.228, 22.576], [-1.323, 17.429, 22.568], [-2.357, 14.787, 22.624], [-15.166, 20.47, 22.647], [-2.769, 18.084, 24.684], [-3.832, 15.453, 24.684], [-4.895, 12.822, 24.684], [-0.111, 18.46, 24.684], [-4.364, 20.34, 24.684], [-5.427, 17.709, 24.684], [-6.49, 15.077, 24.684], [-1.706, 20.716, 24.684], [-7.022, 19.964, 24.684], [-8.085, 17.333, 24.684], [-9.148, 14.701, 24.684], [-8.616, 22.22, 24.684], [-9.68, 19.588, 24.684], [-10.743, 16.957, 24.684], [-5.958, 22.595, 24.684], [-10.211, 24.475, 24.684], [-11.274, 21.844, 24.684], [-12.338, 19.212, 24.684], [-7.553, 24.851, 24.684], [-12.869, 24.099, 24.684], [-13.933, 21.468, 24.684], [-14.996, 18.836, 24.684], [-2.946, 19.713, 26.812], [-4.009, 17.082, 26.812], [-5.072, 14.451, 26.812], [-0.288, 20.089, 26.812], [-4.541, 21.969, 26.812], [-5.604, 19.338, 26.812], [-6.667, 16.706, 26.812], [-7.73, 14.075, 26.812], [-7.199, 21.593, 26.812], [-8.262, 18.962, 26.812], [-9.325, 16.33, 26.812], [-8.794, 23.848, 26.812], [-9.857, 21.217, 26.812], [-10.92, 18.586, 26.812], [-6.136, 24.224, 26.812], [-10.388, 26.104, 26.812], [-11.452, 23.472, 26.812], [-12.515, 20.841, 26.812], [-13.578, 18.21, 26.812], [-1.351, 17.458, 26.812], [-2.414, 14.827, 26.812], [-15.173, 20.465, 26.812]]}, "notes_on_the_results": {"known_limit": "The size of a negative barrier is unsure. Such a value says only that this method finds no barrier, with r²SCAN+rVV10's Fermi level above even HSE06's bulk conduction edge. Electrons can then enter the ceramic and bend its bands over 1 to 3 nm, so the value depends on the depth at which it's read, which here is the middle of a thin slab. On TiO₂ and titanates, and less so on NaTaO₃ and WO₃, a negative value may come more from the line-up than from bending, as it depends on which atoms place the edge. Which atoms place the edge correctly wasn't established.", "warnings": ["The ceramic's top, from which the height is taken, is at its highest O, and 0.52 Å above the bare face's. Of the atoms in its outer 1 Å, 3 of 12 O have risen by 0.47 to 0.52 Å, 1 of 8 In has risen by 0.22 Å and 3 of 12 O have sunk by 0.11 to 0.14 Å. The rest have kept their heights within 0.1 Å."]}, "run_times": ["search of a film's placings with PET-MAD (248 atoms): 243 s on 16 vCPUs (AMD EPYC).", "r²SCAN+rVV10 relaxation of a slab (248 atoms): 1,894 s on 60 vCPUs (AMD EPYC).", "r²SCAN+rVV10 relaxation of a slab, 4 runs (88 to 160 atoms): 160 to 1,831 s each on 16 vCPUs (AMD EPYC, Intel Xeon).", "r²SCAN+rVV10 levels of a slab (248 atoms): 141 s on 60 vCPUs (AMD EPYC)."]}